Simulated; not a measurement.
{"formula": "V5Mo4Pd", "space_group": "P4/mmm", "property": "orbital make-up of the electronic states", "method": {"name": "r²SCAN, with Löwdin's projections of the states", "program": "our DFT code", "known_error": "In our tests on 61 crystals, our DFT code and VASP agreed within 0.05 eV on a centre and 1 point on a share nine times in ten, but another choice of orbitals often changes a share by 10 to 60% of itself, and typically moves a centre by 0.1 eV, or by 0.3 for an early metal's d and 0.7 for a metal's p."}, "notes": ["Our DFT code projects the states on free atoms' orbitals, made orthogonal by Löwdin's method, and our own script averages over energy, so counts and shares are approximate.", "A shell's centre is the mean energy of the middle 80% of its filled states, over all its element's atoms, and its marks are the means around their 10% and 90% points. Its count includes its share of the bonds, so a formally empty shell has one too.", "Energies are from the Fermi level, and states are counted down to −12 eV, or −17 for V 3d and Mo 4d. A shell may have gaps between its marks, so its centre is a mean and needn't be a level. Weight in a distant band can pull a mark far out, and the centre too.", "Densities of states are of both spins, and are converged to about 5%, except beside narrow peaks and in dips. Those at the Fermi level are averaged over about 0.1 eV, so beside a steep edge they take in its tail.", "The rest of the states lies in shells that aren't named, such as most elements' outer s, or in no orbital, as between the atoms. Most metals' empty p shells aren't projected on, so their neighbours' counts and shares take in part of that weight.", "The remaining notes are on the crystal's structure and ground state.", "r²SCAN can give a metal moments that are too large, or that the real one lacks, and can choose the wrong order."], "caution": "The crystal's structure or ground state is in some doubt; see the notes after the results.", "values": {"filled_shells": {"V 3d": {"electrons_per_atom": 3.8, "centre_eV": -1.75, "lower_mark_eV": -3.8, "upper_mark_eV": -0.4}, "Mo 4d": {"electrons_per_atom": 5.4, "centre_eV": -2.25, "lower_mark_eV": -3.9, "upper_mark_eV": -0.7}, "Pd 4d": {"electrons_per_atom": 9.2, "centre_eV": -3.91, "lower_mark_eV": -5.0, "upper_mark_eV": -1.9}}, "states_at_the_fermi_level_per_eV_per_atom": 0.75, "mean_states_per_eV_per_atom_in_ranges_from_the_fermi_level": {"−1.5 to 0 eV": 1.21, "−0.3 to 0 eV": 0.93, "0 to 0.3 eV": 0.69, "0 to 1.5 eV": 0.81}, "shares_at_the_fermi_level_percent": {"V 3d": 56, "Mo 4d": 23, "Pd 4d": 5, "the rest": 16}, "states_at_the_fermi_level_per_eV_per_atom_of_its_element": {"V 3d": 0.84, "Mo 4d": 0.43, "Pd 4d": 0.4}}, "structure": {"cell": {"a": 3.07, "c": 15.246}, "sites": [["V", "1a", 0, 0, 0], ["V", "2g", 0, 0, 0.2002], ["V", "2g", 0, 0, 0.3941], ["Mo", "2h", 0.5, 0.5, 0.0998], ["Mo", "2h", 0.5, 0.5, 0.3007], ["Pd", "1d", 0.5, 0.5, 0.5]], "relaxed_in": "r²SCAN", "starting_structure": "a calculated one from the Alexandria database"}, "ground_state": {"method": "r²SCAN", "program": "our DFT code", "energy_above_hull_meV_per_atom": 34, "magnetic_order": "ferromagnetic", "kind_of_order_is_decided_in_this_method": false}, "notes_on_the_results": {"notes": ["Within 1.5 eV of the Fermi level the density of states, per eV and atom and averaged over about 0.1 eV, is highest (1.50) at −0.75 eV. Within 1.5 eV of the Fermi level it is lowest (0.58) at +0.35 eV.", "The remaining notes are on the crystal's structure and ground state.", "The magnetic order is undecided, since the lowest states are too close to rank with confidence."]}, "run_times": {"this_property": ["Our DFT code, r²SCAN single point with density of states (10 atoms, 432 k-points, 2,205-point k-mesh for the density of states, spin-polarised): 40 s on 16 vCPUs (AMD EPYC)."]}}